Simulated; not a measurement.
{"material": "amorphous Al₅₅Si₄₅ oxynitride with 29% N", "nominal_atomic_percent": {"Al": 21.94, "N": 17.43, "O": 42.67, "Si": 17.95}, "how_its_cells_were_made": "The learned potential PET-MAD-S 1.6 cooled 6 melts of about 99 atoms (starting temperature 3600 to 4200 K) at 80 to 92 K/ps, with its pressure corrected to DFT's, to 45% of their starting temperature, and then to 300 K in a few ps. VASP, in r²SCAN+rVV10 without spin, then relaxed each glass's atoms and volume at 0 K. Springs kept the hot anions from pairing. So fast a quench leaves more disorder than a real glass has, and the composition may really crystallise or unmix.", "cell": "Number 6 of 6. One cell's values scatter about the glass's.", "atoms_in_the_cell": {"Al": 22, "N": 18, "O": 42, "Si": 18}, "structure": {"method": "A learned potential's quench, last relaxed in r²SCAN+rVV10 by our DFT code.", "cubic_cell_side_angstrom": 10.535, "positions_angstrom": {"Al": [[6.3, 3.21, 10.04], [7.64, 5.12, 3.27], [5.82, 0.86, 5.84], [6.78, 9.16, 9.64], [8.16, 1.83, 4.45], [0.8, 6.71, 5.21], [2.6, 9.51, 1.64], [2.48, 1.9, 1.72], [2.69, 6.78, 10.02], [0.24, 0.48, 5.07], [7.57, 6.59, 6.39], [8.49, 7.26, 10.22], [2.11, 4.59, 1.25], [2.98, 7.29, 7.51], [10.25, 3.5, 3.12], [8.66, 1.82, 7.25], [8.9, 4.23, 0.59], [8.2, 1.46, 1.65], [3.25, 1.61, 5.65], [5.21, 1.62, 2.87], [2.08, 9.19, 9.22], [3.01, 6.47, 3.09]], "N": [[1.96, 0.33, 5.54], [10.23, 7.22, 3.82], [0.08, 3.87, 4.88], [5.52, 4.84, 10.38], [1.64, 3.38, 2.77], [7.06, 2.1, 6.19], [3.94, 0.66, 1.75], [6.98, 0.93, 3.03], [9.4, 1.3, 5.7], [2.84, 3.38, 5.61], [2.08, 5.12, 10.05], [9.61, 3.63, 7.85], [6.82, 6.09, 8.01], [8.14, 4.79, 6.38], [8.59, 8.96, 9.5], [9.35, 0.22, 0.95], [3.16, 9.21, 7.58], [9.37, 1.23, 8.86]], "O": [[3.68, 3.7, 8.2], [1.72, 7.49, 8.72], [10.42, 10.3, 3.58], [7.65, 2.92, 0.72], [1.47, 0.45, 1.67], [10.26, 3.29, 0.07], [2.02, 5.66, 4.35], [3.05, 8.36, 2.92], [9.43, 6.99, 1.13], [4.47, 6.78, 4.07], [6.63, 10.0, 5.24], [2.82, 8.46, 0.22], [8.63, 7.95, 6.0], [1.82, 7.98, 5.87], [5.36, 4.28, 6.12], [6.61, 7.42, 10.24], [5.6, 9.05, 3.03], [6.01, 10.08, 0.37], [4.41, 0.96, 6.99], [8.16, 8.91, 3.41], [1.44, 6.29, 1.94], [2.77, 2.95, 0.37], [7.15, 3.4, 8.56], [3.7, 5.36, 1.87], [5.86, 9.69, 8.22], [1.41, 2.62, 8.74], [3.35, 5.86, 6.69], [4.06, 9.22, 5.17], [8.58, 5.4, 9.77], [3.68, 0.06, 9.57], [7.31, 3.65, 4.23], [5.29, 1.87, 10.07], [0.68, 8.75, 1.74], [9.22, 2.14, 2.96], [0.66, 10.01, 9.61], [4.67, 1.47, 4.55], [6.39, 5.54, 2.21], [0.1, 5.87, 6.56], [5.09, 3.21, 2.14], [9.14, 4.67, 2.32], [7.62, 6.48, 4.41], [4.26, 6.88, 9.03]], "Si": [[4.44, 8.35, 3.86], [2.63, 9.4, 5.95], [4.38, 10.26, 8.1], [5.76, 6.25, 9.38], [0.1, 7.25, 2.16], [2.53, 3.65, 9.38], [1.75, 4.01, 4.48], [8.72, 7.75, 4.39], [0.0, 10.26, 2.0], [9.6, 10.31, 9.78], [4.78, 0.55, 0.24], [8.01, 4.72, 8.23], [6.84, 3.72, 5.83], [10.35, 2.63, 9.09], [3.81, 4.34, 6.68], [6.87, 9.86, 3.65], [9.92, 4.45, 6.35], [5.21, 4.72, 1.52]]}}, "density": {"method": "The volume that VASP's r²SCAN+rVV10 gave after the learned potential's quench.", "known_error": "It was 4% from the measured density (root mean square) in 45 oxide glasses and dense films.", "g_per_cm3": 2.87}, "thermal_conductivity": {"method": "Calculated by the harmonic theory of Allen and Feldman, in r²SCAN+rVV10 without spin, by our plane-wave PAW DFT code. That relaxed the cell's atoms again at its volume, to 0.003 eV/Å, and found its force constants by perturbation theory, at 500 eV and Γ. They were interpolated to 4×4×4 wavevectors, with the long-ranged forces of the Born charges. A mode's diffusivity sums its couplings to the others by the heat flux, and we gave that sum's delta function a Gaussian's standard deviation of 1.6 meV, which is four spacings of the lower half of the modes. The modes have Bose–Einstein statistics, and the structure is frozen at every temperature. Anharmonicity, the long free paths of sound waves, any electrons' heat and a film's interfaces are left out.", "known_error": "It usually reads low, and it failed its check on films. For about 55 bulk oxide glasses at room temperature, it gave a median 0.8 of the measured value, and 0.65 to 1.1 for eight in ten. About a quarter of those were measured as diffusivities, which we multiplied by our own heat capacities. For 19 oxide and nitride films the median was 0.8 too, but that range was 0.5 to 1.6, and it predicted the changes between one laboratory's films no better than assuming none. In–Zn and In–Ga–Zn oxides read 0.45 to 0.75, and no oxide of Hf or Zr could be checked. Other temperatures are nearly unchecked, and the cold values can be much lower still, as Si₃N₄'s was at 100 K.", "cautions": ["Some of these results are doubtful; see the notes after them."], "at_300_k_w_per_m_k": 1.2, "along_x_y_and_z_at_300_k_w_per_m_k": [1.19, 1.2, 1.22], "by_temperature_w_per_m_k": {"100 K": 0.492, "150 K": 0.754, "200 K": 0.95, "250 K": 1.1, "300 K": 1.2, "400 K": 1.35, "500 K": 1.44, "600 K": 1.49}, "notes_on_the_results": {"cautions": ["In this cell, halving or doubling the Gaussian changes the value at 100 K by 11%."]}}, "dielectric_response": {"method": "Perturbation theory in r²SCAN+rVV10 by our DFT code, on a shifted 2×2×2 mesh, with the ions' part from the harmonic modes at Γ. One soft mode can dominate that part in a cell.", "known_error": "These weren't themselves checked against measurements. In 356 oxide cells both constants were a median 2% above those of a method in VASP, whose static constant erred by about 25% against measured oxides. That one was 1.6 to 1.8 times too high for five of nine films with much La or Zr, and only 0.4 to 0.6 of the four highest measured constants, those of Nb₂O₅, SrTa₂O₆, LaLuO₃ and a bismuth borate.", "electronic_dielectric_constant": 3.02, "static_dielectric_constant": 7.35, "mean_born_charges_e": {"Al": 2.71, "N": -2.15, "O": -1.85, "Si": 3.17}}, "run_times": ["r²SCAN+rVV10 relaxation, perturbation theory with a field and Allen–Feldman sums in our DFT code (100 atoms): 350 s on 16 vCPUs (AMD EPYC)."]}